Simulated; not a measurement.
{"series": "the step X–H + HF → X–F + H₂ (X is the site's own atom), at the dangling bonds in a stack of Si₃N₄ on the polar faces of Al₀.₂₅Ga₀.₇₅N", "what_changes": "the site", "about": "These values are gathered from the members' own records, and the series may have further members that aren't given here. A pair of members is compared in the methods that have both. The methods disagree on it if two put it in opposite orders, each by more than any stated margin, and it's otherwise too close to tell if one is within that margin. Signs are counted likewise. A percentage is null where the mean size is within the margin. Agreement between methods doesn't show that they're right.", "quantities": [{"quantity": "the barrier from the start, in eV", "methods_and_checks": ["Plane-wave PAW DFT, with waves that fade out about a cutoff of 510 eV and end at 561, the one k-point (¼, ¼, ¼) and 0.01 eV of Gaussian smearing. A learned potential proposed each route, and r²SCAN and HSE06 each relaxed its ends and its elastic band, unless a member's note says otherwise. The other hybrids are single points on HSE06's path, and the other functionals on r²SCAN's. Each member has its own lowest route, so the partner atoms can differ, as well as what the series changes. A route has a start and an end. Each is this route's own local minimum, with the reactants or the products side by side, and their lowest form can lie well under it. A site alone was relaxed once from the clean stack's structure, with no search for lower forms. Against 10 measured activation energies of H₂'s reaction with dangling bonds and of the H's loss, with zero-point terms, HSE06 was 0.35 eV off on average (16% of their size). That missed our marks, but beat predicting no change between like cases. The others' mean misses were: HISS 0.36 eV (17%), r²SCAN 0.39 eV (18%). At the Si and Ge of a channel, its barriers counted from H₂ in the gas were on average 0.33 eV too low (21%), and its energies to free an H atom 0.48 eV too high (18%). Some of the measured barriers count from H₂ dissolved in the oxide, which could move that first error by 0.1 eV (6%) either way. Those are all in Si, SiGe, SiC or SiO₂, and no other material's, passivant's or step's energy was checked."], "members": [{"member": "a dangling bond on Ga, backed by three N, at H160, 0.6 Å into the Al₀.₂₅Ga₀.₇₅N from interface 1, the metal face, (0001), of Al₀.₂₅Ga₀.₇₅N under Si₃N₄", "note": "In HSE06 and r²SCAN the step between the relaxed ends differs from its name, as Si201–F294 also forms. In HSE06 and r²SCAN the start reacted as it relaxed, so it was relaxed again with Ga137–F294 and H293–H295 held apart, at about a learned potential's distance. It is no minimum, and energies that count from it depend on that distance. In HSE06 and r²SCAN the program warned that the band's barrier is doubtful. In HSE06 and r²SCAN no point of the path is higher than its start, which stands for the top.", "HSE06": 0.0, "HISS": 0.0, "r²SCAN": 0.0, "r²SCAN+rVV10": 0.0, "RPBE": 0.0}, {"member": "a dangling bond on Si, backed by three N, at H166, 5.1 Å into the amorphous Si₃N₄ from interface 2, the N face, (000-1), of Al₀.₂₅Ga₀.₇₅N under Si₃N₄", "HSE06": 1.74, "HISS": 1.88, "r²SCAN": 1.68, "r²SCAN+rVV10": 1.68, "RPBE": 1.57}, {"member": "a dangling bond on Si, backed by three N, at H168, 1.0 Å into the amorphous Si₃N₄ from interface 2, the N face, (000-1), of Al₀.₂₅Ga₀.₇₅N under Si₃N₄", "HSE06": 1.96, "HISS": 2.06, "r²SCAN": 1.88, "r²SCAN+rVV10": 1.89, "RPBE": 1.82}], "agreement": {"margin": 0.05, "all methods": {"on_each_member's_sign": {"agree": 2, "disagree": 0, "too_close_to_tell": 1}, "on_each_pair's_order": {"agree": 3, "disagree": 0}}, "HISS against HSE06": {"on_each_member's_sign": {"agree": 2, "disagree": 0, "too_close_to_tell": 1}, "on_each_pair's_order": {"agree": 3, "disagree": 0}, "mean_difference": 0.08, "mean_absolute_difference_as_percent_of_the_mean_size": 6.5, "mean_absolute_difference_in_changes_between_members_as_percent_of_their_mean_size": 7.1}, "r²SCAN against HSE06": {"on_each_member's_sign": {"agree": 2, "disagree": 0, "too_close_to_tell": 1}, "on_each_pair's_order": {"agree": 3, "disagree": 0}, "mean_difference": -0.0467, "mean_absolute_difference_as_percent_of_the_mean_size": 3.8, "mean_absolute_difference_in_changes_between_members_as_percent_of_their_mean_size": 4.1}, "r²SCAN+rVV10 against HSE06": {"on_each_member's_sign": {"agree": 2, "disagree": 0, "too_close_to_tell": 1}, "on_each_pair's_order": {"agree": 3, "disagree": 0}, "mean_difference": -0.0433, "mean_absolute_difference_as_percent_of_the_mean_size": 3.5, "mean_absolute_difference_in_changes_between_members_as_percent_of_their_mean_size": 3.6}, "RPBE against HSE06": {"on_each_member's_sign": {"agree": 2, "disagree": 0, "too_close_to_tell": 1}, "on_each_pair's_order": {"agree": 3, "disagree": 0}, "mean_difference": -0.103, "mean_absolute_difference_as_percent_of_the_mean_size": 8.4, "mean_absolute_difference_in_changes_between_members_as_percent_of_their_mean_size": 8.7}}}, {"quantity": "the reverse barrier, in eV", "methods_and_checks": ["Plane-wave PAW DFT, with waves that fade out about a cutoff of 510 eV and end at 561, the one k-point (¼, ¼, ¼) and 0.01 eV of Gaussian smearing. A learned potential proposed each route, and r²SCAN and HSE06 each relaxed its ends and its elastic band, unless a member's note says otherwise. The other hybrids are single points on HSE06's path, and the other functionals on r²SCAN's. Each member has its own lowest route, so the partner atoms can differ, as well as what the series changes. A route has a start and an end. Each is this route's own local minimum, with the reactants or the products side by side, and their lowest form can lie well under it. A site alone was relaxed once from the clean stack's structure, with no search for lower forms. Against 10 measured activation energies of H₂'s reaction with dangling bonds and of the H's loss, with zero-point terms, HSE06 was 0.35 eV off on average (16% of their size). That missed our marks, but beat predicting no change between like cases. The others' mean misses were: HISS 0.36 eV (17%), r²SCAN 0.39 eV (18%). At the Si and Ge of a channel, its barriers counted from H₂ in the gas were on average 0.33 eV too low (21%), and its energies to free an H atom 0.48 eV too high (18%). Some of the measured barriers count from H₂ dissolved in the oxide, which could move that first error by 0.1 eV (6%) either way. Those are all in Si, SiGe, SiC or SiO₂, and no other material's, passivant's or step's energy was checked."], "members": [{"member": "a dangling bond on Ga, backed by three N, at H160, 0.6 Å into the Al₀.₂₅Ga₀.₇₅N from interface 1, the metal face, (0001), of Al₀.₂₅Ga₀.₇₅N under Si₃N₄", "note": "In HSE06 and r²SCAN the step between the relaxed ends differs from its name, as Si201–F294 also forms. In HSE06 and r²SCAN the start reacted as it relaxed, so it was relaxed again with Ga137–F294 and H293–H295 held apart, at about a learned potential's distance. It is no minimum, and energies that count from it depend on that distance. In HSE06 and r²SCAN the program warned that the band's barrier is doubtful. In HSE06 and r²SCAN no point of the path is higher than its start, which stands for the top.", "HSE06": 2.45, "HISS": 2.51, "r²SCAN": 2.52, "r²SCAN+rVV10": 2.51, "RPBE": 2.48}, {"member": "a dangling bond on Si, backed by three N, at H166, 5.1 Å into the amorphous Si₃N₄ from interface 2, the N face, (000-1), of Al₀.₂₅Ga₀.₇₅N under Si₃N₄", "HSE06": 0.76, "HISS": 0.86, "r²SCAN": 0.71, "r²SCAN+rVV10": 0.69, "RPBE": 0.59}, {"member": "a dangling bond on Si, backed by three N, at H168, 1.0 Å into the amorphous Si₃N₄ from interface 2, the N face, (000-1), of Al₀.₂₅Ga₀.₇₅N under Si₃N₄", "HSE06": 1.76, "HISS": 1.96, "r²SCAN": 1.75, "r²SCAN+rVV10": 1.74, "RPBE": 1.49}], "agreement": {"margin": 0.05, "all methods": {"on_each_member's_sign": {"agree": 3, "disagree": 0}, "on_each_pair's_order": {"agree": 3, "disagree": 0}}, "HISS against HSE06": {"on_each_member's_sign": {"agree": 3, "disagree": 0}, "on_each_pair's_order": {"agree": 3, "disagree": 0}, "mean_difference": 0.12, "mean_absolute_difference_as_percent_of_the_mean_size": 7.2, "mean_absolute_difference_in_changes_between_members_as_percent_of_their_mean_size": 8.3}, "r²SCAN against HSE06": {"on_each_member's_sign": {"agree": 3, "disagree": 0}, "on_each_pair's_order": {"agree": 3, "disagree": 0}, "mean_difference": 0.00333, "mean_absolute_difference_as_percent_of_the_mean_size": 2.6, "mean_absolute_difference_in_changes_between_members_as_percent_of_their_mean_size": 7.1}, "r²SCAN+rVV10 against HSE06": {"on_each_member's_sign": {"agree": 3, "disagree": 0}, "on_each_pair's_order": {"agree": 3, "disagree": 0}, "mean_difference": -0.01, "mean_absolute_difference_as_percent_of_the_mean_size": 3.0, "mean_absolute_difference_in_changes_between_members_as_percent_of_their_mean_size": 7.7}, "RPBE against HSE06": {"on_each_member's_sign": {"agree": 3, "disagree": 0}, "on_each_pair's_order": {"agree": 3, "disagree": 0}, "mean_difference": -0.137, "mean_absolute_difference_as_percent_of_the_mean_size": 9.5, "mean_absolute_difference_in_changes_between_members_as_percent_of_their_mean_size": 17.8}}}, {"quantity": "the reaction energy, in eV", "methods_and_checks": ["Plane-wave PAW DFT, with waves that fade out about a cutoff of 510 eV and end at 561, the one k-point (¼, ¼, ¼) and 0.01 eV of Gaussian smearing. A learned potential proposed each route, and r²SCAN and HSE06 each relaxed its ends and its elastic band, unless a member's note says otherwise. The other hybrids are single points on HSE06's path, and the other functionals on r²SCAN's. Each member has its own lowest route, so the partner atoms can differ, as well as what the series changes. A route has a start and an end. Each is this route's own local minimum, with the reactants or the products side by side, and their lowest form can lie well under it. A site alone was relaxed once from the clean stack's structure, with no search for lower forms. Against 10 measured activation energies of H₂'s reaction with dangling bonds and of the H's loss, with zero-point terms, HSE06 was 0.35 eV off on average (16% of their size). That missed our marks, but beat predicting no change between like cases. The others' mean misses were: HISS 0.36 eV (17%), r²SCAN 0.39 eV (18%). At the Si and Ge of a channel, its barriers counted from H₂ in the gas were on average 0.33 eV too low (21%), and its energies to free an H atom 0.48 eV too high (18%). Some of the measured barriers count from H₂ dissolved in the oxide, which could move that first error by 0.1 eV (6%) either way. Those are all in Si, SiGe, SiC or SiO₂, and no other material's, passivant's or step's energy was checked."], "members": [{"member": "a dangling bond on Ga, backed by three N, at H160, 0.6 Å into the Al₀.₂₅Ga₀.₇₅N from interface 1, the metal face, (0001), of Al₀.₂₅Ga₀.₇₅N under Si₃N₄", "note": "In HSE06 and r²SCAN the step between the relaxed ends differs from its name, as Si201–F294 also forms. In HSE06 and r²SCAN the start reacted as it relaxed, so it was relaxed again with Ga137–F294 and H293–H295 held apart, at about a learned potential's distance. It is no minimum, and energies that count from it depend on that distance. In HSE06 and r²SCAN the program warned that the band's barrier is doubtful. In HSE06 and r²SCAN no point of the path is higher than its start, which stands for the top.", "HSE06": -2.45, "HISS": -2.51, "r²SCAN": -2.52, "r²SCAN+rVV10": -2.51, "RPBE": -2.48}, {"member": "a dangling bond on Si, backed by three N, at H166, 5.1 Å into the amorphous Si₃N₄ from interface 2, the N face, (000-1), of Al₀.₂₅Ga₀.₇₅N under Si₃N₄", "HSE06": 0.98, "HISS": 1.01, "r²SCAN": 0.98, "r²SCAN+rVV10": 1.0, "RPBE": 0.98}, {"member": "a dangling bond on Si, backed by three N, at H168, 1.0 Å into the amorphous Si₃N₄ from interface 2, the N face, (000-1), of Al₀.₂₅Ga₀.₇₅N under Si₃N₄", "HSE06": 0.2, "HISS": 0.1, "r²SCAN": 0.13, "r²SCAN+rVV10": 0.15, "RPBE": 0.33}], "agreement": {"margin": 0.05, "all methods": {"on_each_member's_sign": {"agree": 3, "disagree": 0}, "on_each_pair's_order": {"agree": 3, "disagree": 0}}, "HISS against HSE06": {"on_each_member's_sign": {"agree": 3, "disagree": 0}, "on_each_pair's_order": {"agree": 3, "disagree": 0}, "mean_difference": -0.0433, "mean_absolute_difference_as_percent_of_the_mean_size": 5.2, "mean_absolute_difference_in_changes_between_members_as_percent_of_their_mean_size": 3.8}, "r²SCAN against HSE06": {"on_each_member's_sign": {"agree": 3, "disagree": 0}, "on_each_pair's_order": {"agree": 3, "disagree": 0}, "mean_difference": -0.0467, "mean_absolute_difference_as_percent_of_the_mean_size": 3.9, "mean_absolute_difference_in_changes_between_members_as_percent_of_their_mean_size": 2.0}, "r²SCAN+rVV10 against HSE06": {"on_each_member's_sign": {"agree": 3, "disagree": 0}, "on_each_pair's_order": {"agree": 3, "disagree": 0}, "mean_difference": -0.03, "mean_absolute_difference_as_percent_of_the_mean_size": 3.6, "mean_absolute_difference_in_changes_between_members_as_percent_of_their_mean_size": 2.3}, "RPBE against HSE06": {"on_each_member's_sign": {"agree": 3, "disagree": 0}, "on_each_pair's_order": {"agree": 3, "disagree": 0}, "mean_difference": 0.0333, "mean_absolute_difference_as_percent_of_the_mean_size": 4.4, "mean_absolute_difference_in_changes_between_members_as_percent_of_their_mean_size": 4.7}}}, {"quantity": "the top's height over the separated reactants, with the site neutral, any molecule in the gas and any carrier at the band edge of Al₀.₂₅Ga₀.₇₅N, in eV", "methods_and_checks": ["Plane-wave PAW DFT, with waves that fade out about a cutoff of 510 eV and end at 561, the one k-point (¼, ¼, ¼) and 0.01 eV of Gaussian smearing. A learned potential proposed each route, and r²SCAN and HSE06 each relaxed its ends and its elastic band, unless a member's note says otherwise. The other hybrids are single points on HSE06's path, and the other functionals on r²SCAN's. Each member has its own lowest route, so the partner atoms can differ, as well as what the series changes. A route has a start and an end. Each is this route's own local minimum, with the reactants or the products side by side, and their lowest form can lie well under it. A site alone was relaxed once from the clean stack's structure, with no search for lower forms. Against 10 measured activation energies of H₂'s reaction with dangling bonds and of the H's loss, with zero-point terms, HSE06 was 0.35 eV off on average (16% of their size). That missed our marks, but beat predicting no change between like cases. The others' mean misses were: HISS 0.36 eV (17%), r²SCAN 0.39 eV (18%). At the Si and Ge of a channel, its barriers counted from H₂ in the gas were on average 0.33 eV too low (21%), and its energies to free an H atom 0.48 eV too high (18%). Some of the measured barriers count from H₂ dissolved in the oxide, which could move that first error by 0.1 eV (6%) either way. Those are all in Si, SiGe, SiC or SiO₂, and no other material's, passivant's or step's energy was checked."], "members": [{"member": "a dangling bond on Ga, backed by three N, at H160, 0.6 Å into the Al₀.₂₅Ga₀.₇₅N from interface 1, the metal face, (0001), of Al₀.₂₅Ga₀.₇₅N under Si₃N₄", "note": "In HSE06 and r²SCAN the step between the relaxed ends differs from its name, as Si201–F294 also forms. In HSE06 and r²SCAN the start reacted as it relaxed, so it was relaxed again with Ga137–F294 and H293–H295 held apart, at about a learned potential's distance. It is no minimum, and energies that count from it depend on that distance. In HSE06 and r²SCAN the program warned that the band's barrier is doubtful. In HSE06 and r²SCAN no point of the path is higher than its start, which stands for the top.", "HSE06": 2.09, "HISS": 2.03, "r²SCAN": 1.87, "r²SCAN+rVV10": 1.67, "RPBE": 2.64}, {"member": "a dangling bond on Si, backed by three N, at H166, 5.1 Å into the amorphous Si₃N₄ from interface 2, the N face, (000-1), of Al₀.₂₅Ga₀.₇₅N under Si₃N₄", "HSE06": 1.97, "HISS": 2.03, "r²SCAN": 1.71, "r²SCAN+rVV10": 1.52, "RPBE": 2.28}, {"member": "a dangling bond on Si, backed by three N, at H168, 1.0 Å into the amorphous Si₃N₄ from interface 2, the N face, (000-1), of Al₀.₂₅Ga₀.₇₅N under Si₃N₄", "HSE06": 1.67, "HISS": 1.72, "r²SCAN": 1.38, "r²SCAN+rVV10": 1.19, "RPBE": 1.91}], "agreement": {"margin": 0.05, "all methods": {"on_each_member's_sign": {"agree": 3, "disagree": 0}, "on_each_pair's_order": {"agree": 2, "disagree": 0, "too_close_to_tell": 1}}, "HISS against HSE06": {"on_each_member's_sign": {"agree": 3, "disagree": 0}, "on_each_pair's_order": {"agree": 2, "disagree": 0, "too_close_to_tell": 1}, "mean_difference": 0.0167, "mean_absolute_difference_as_percent_of_the_mean_size": 3.0, "mean_absolute_difference_in_changes_between_members_as_percent_of_their_mean_size": 28.6}, "r²SCAN against HSE06": {"on_each_member's_sign": {"agree": 3, "disagree": 0}, "on_each_pair's_order": {"agree": 3, "disagree": 0}, "mean_difference": -0.257, "mean_absolute_difference_as_percent_of_the_mean_size": 13.4, "mean_absolute_difference_in_changes_between_members_as_percent_of_their_mean_size": 16.7}, "r²SCAN+rVV10 against HSE06": {"on_each_member's_sign": {"agree": 3, "disagree": 0}, "on_each_pair's_order": {"agree": 3, "disagree": 0}, "mean_difference": -0.45, "mean_absolute_difference_as_percent_of_the_mean_size": 23.6, "mean_absolute_difference_in_changes_between_members_as_percent_of_their_mean_size": 14.3}, "RPBE against HSE06": {"on_each_member's_sign": {"agree": 3, "disagree": 0}, "on_each_pair's_order": {"agree": 3, "disagree": 0}, "mean_difference": 0.367, "mean_absolute_difference_as_percent_of_the_mean_size": 19.2, "mean_absolute_difference_in_changes_between_members_as_percent_of_their_mean_size": 73.8}}}, {"quantity": "the reaction energy between the separated reactants and products, in eV", "methods_and_checks": ["Plane-wave PAW DFT, with waves that fade out about a cutoff of 510 eV and end at 561, the one k-point (¼, ¼, ¼) and 0.01 eV of Gaussian smearing. A learned potential proposed each route, and r²SCAN and HSE06 each relaxed its ends and its elastic band, unless a member's note says otherwise. The other hybrids are single points on HSE06's path, and the other functionals on r²SCAN's. Each member has its own lowest route, so the partner atoms can differ, as well as what the series changes. A route has a start and an end. Each is this route's own local minimum, with the reactants or the products side by side, and their lowest form can lie well under it. A site alone was relaxed once from the clean stack's structure, with no search for lower forms. Against 10 measured activation energies of H₂'s reaction with dangling bonds and of the H's loss, with zero-point terms, HSE06 was 0.35 eV off on average (16% of their size). That missed our marks, but beat predicting no change between like cases. The others' mean misses were: HISS 0.36 eV (17%), r²SCAN 0.39 eV (18%). At the Si and Ge of a channel, its barriers counted from H₂ in the gas were on average 0.33 eV too low (21%), and its energies to free an H atom 0.48 eV too high (18%). Some of the measured barriers count from H₂ dissolved in the oxide, which could move that first error by 0.1 eV (6%) either way. Those are all in Si, SiGe, SiC or SiO₂, and no other material's, passivant's or step's energy was checked."], "members": [{"member": "a dangling bond on Ga, backed by three N, at H160, 0.6 Å into the Al₀.₂₅Ga₀.₇₅N from interface 1, the metal face, (0001), of Al₀.₂₅Ga₀.₇₅N under Si₃N₄", "note": "In HSE06 and r²SCAN the step between the relaxed ends differs from its name, as Si201–F294 also forms. In HSE06 and r²SCAN the start reacted as it relaxed, so it was relaxed again with Ga137–F294 and H293–H295 held apart, at about a learned potential's distance. It is no minimum, and energies that count from it depend on that distance. In HSE06 and r²SCAN the program warned that the band's barrier is doubtful. In HSE06 and r²SCAN no point of the path is higher than its start, which stands for the top."}, {"member": "a dangling bond on Si, backed by three N, at H166, 5.1 Å into the amorphous Si₃N₄ from interface 2, the N face, (000-1), of Al₀.₂₅Ga₀.₇₅N under Si₃N₄", "HSE06": -1.08, "HISS": -1.16, "r²SCAN": -1.33, "r²SCAN+rVV10": -1.4, "RPBE": -0.91}, {"member": "a dangling bond on Si, backed by three N, at H168, 1.0 Å into the amorphous Si₃N₄ from interface 2, the N face, (000-1), of Al₀.₂₅Ga₀.₇₅N under Si₃N₄", "HSE06": -1.23, "HISS": -1.31, "r²SCAN": -1.46, "r²SCAN+rVV10": -1.53, "RPBE": -1.08}]}]}